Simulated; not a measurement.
{"formula": "BaMnVF7", "space_group": "C2/c", "property": "effective masses", "method": {"name": "r²SCAN+U without spin–orbit coupling or phonons, as the bare bands' conductivity masses, averaged over each edge's carriers at 300 K", "program": "The DFT code and BoltzTraP2 26.3.1"}, "notes": ["A carrier's mass is the harmonic mean over directions.", "The distance to the next band is the least at one k-point, among the states within 0.1 eV of the edge.", "A density-of-states mass is that of one band with both spins which would hold as many carriers.", "The moments are held in their order, which a real crystal may have lost at 300 K. Another order, even of nearly the same energy, can halve or double a heavy mass.", "Values are capped at 50 mₑ. A heavier mass is only rough, and the interpolation's noise can make it far too light.", "These masses can depend strongly on the U, and with the same U two codes differed by a quarter in one of our tests. Real carriers in such a crystal may hop as small polarons, which are left out.", "Coordinates of k are in the reciprocal axes of the conventional cell.", "The remaining notes are on the crystal's structure and ground state.", "In our tests on five chlorides and bromides, the gap in r²SCAN with a U was up to 1.5 eV too narrow. We have tested no fluoride, whose gap may be several eV too narrow.", "r²SCAN+U can choose the wrong magnetic order, or give one to a crystal that really has none."], "caution": "Some of these results are doubtful; see the notes after them.", "structure": {"cell": {"a": 13.276, "b": 5.17, "c": 15.543, "beta": 89.9}, "sites": [["Ba", "8f", 0.1992, 0.4392, 0.3711], ["Mn", "8f", 0.0998, 0.4602, 0.125], ["V", "4a", 0, 0, 0], ["V", "4e", 0, 0.9346, 0.25], ["F", "8f", 0.0252, 0.3242, 0.8387], ["F", "8f", 0.0242, 0.1409, 0.3806], ["F", "8f", 0.0829, 0.3042, -0.0029], ["F", "8f", 0.1068, 0.202, 0.2331], ["F", "8f", 0.1184, 0.1892, 0.536], ["F", "8f", 0.1449, 0.2607, 0.7205], ["F", "8f", 0.2496, 0.0738, 0.8957]], "relaxed_in": "r²SCAN+U (U = 1.7 eV on Mn and 1 eV on V)", "starting_structure": "a calculated one from the Materials Project"}, "values": {"electron_mass_mₑ": "over 50", "electron_masses_by_direction_mₑ": {"along a": "over 50", "along b": "over 50", "along c": "over 50"}, "electron_density_of_states_mass_mₑ": 25, "effective_density_of_conduction_states_at_300_K_per_cm3": 3.1e+21, "conduction_bottom_at": "Γ", "distance_to_the_next_conduction_band_of_its_spin_eV": 0.0, "distance_to_the_conduction_bottom_of_the_other_spin_eV": 1.26, "hole_mass_mₑ": 32, "hole_masses_by_direction_mₑ": {"at 2° from c": 15, "at 2° from the normal to the bc plane": "over 50", "along b": "over 50"}, "hole_density_of_states_mass_mₑ": 11, "effective_density_of_valence_states_at_300_K_per_cm3": 9.2e+20, "valence_top_at": "Γ", "distance_to_the_next_valence_band_of_its_spin_eV": 0.0, "distance_to_the_valence_top_of_the_other_spin_eV": 2.77}, "ground_state": {"method": "r²SCAN+U", "program": "dft", "energy_above_hull_meV_per_atom": 50, "magnetic_order": "ferromagnetic", "kind_of_order_is_decided_in_this_method": false}, "notes_on_the_results": {"notes": ["Electrons, whose edge lies at Γ: 930 mₑ along a, 3500 along b and 62000 along c, with a harmonic mean of 2200. Their density-of-states mass, that of one band with both spins which would hold as many carriers as all their valleys do, is 24.6 mₑ. Two bands of one spin meet at the edge, to within 5 meV. The other spin's edge lies about 1.26 eV higher.", "Holes, whose edge lies at Γ: 14.6 mₑ at 2° from c, 64 at 2° from the normal to the bc plane and 120 along b, with a harmonic mean of 32.4. Their density-of-states mass, that of one band with both spins which would hold as many carriers as all their valleys do, is 11.0 mₑ. At the edge's own wavevector, the next band of its spin lies 0.08 eV lower. Among the states within 0.1 eV of the edge, that vertical distance falls to zero. The other spin's edge lies about 2.77 eV lower.", "HSE06 puts the conduction bottom at zone-boundary point k = (0.5, 0.5, 0), so the electrons' masses may differ from these.", "HSE06 puts the valence top at zone-boundary point k = (0.5, 0.5, 0), so the holes' masses may differ from these.", "The gap of these bands, 1.78 eV, is well under HSE06's, 3.38, but HSE06 can overstate the gaps of such compounds, so either may be the nearer.", "The remaining notes are on the crystal's structure and ground state.", "Another structure of this formula, one built by analogy with a form of BaMnFeF₇, in space group P2_1/c, lies 48 meV per atom below the crystal.", "The magnetic order is undecided, since the lowest states are too close to rank with confidence."], "on_the_method": {"known_error": "We have no test on magnets or on bands as narrow as its electrons' and holes', whose masses depend strongly on the functional and the U, and whose real carriers often hop as small polarons."}}, "run_times": {"this_property": ["r²SCAN+U single point with band energies, 7 runs (40 atoms, 80 k-points, spin-polarised): from 55 s (bands at 21 k-points) to 3.0 min (bands at 160 k-points) on 16 vCPUs (AMD EPYC), summing to 16 min.", "BoltzTraP2, band interpolation and Boltzmann transport (40 atoms, 12 bands, 180 irreducible k-points): 7 s on 4 vCPUs (AMD EPYC).", "Together these used 4.3 vCPU-hours."]}}